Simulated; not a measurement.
{"formula": "Li2Ti2Ir2GaSi", "space_group": "P-4m2", "property": "Mössbauer parameters", "of": {"nucleus": "193Ir"}, "method": {"name": "r²SCAN", "program": "dft", "known_error": "These runs use the DFT code's usual PAW data, as the ground state did."}, "notes": ["The hyperfine field rests on the calculated magnetic order, leaves out its orbital and dipolar parts, which can be as large, and isn't given as a value. It has hardly been tested at this nucleus, and may be several times off.", "Spin–orbit coupling is left out, which can move the gradients at and beside Ir. In our tests it moved some heavy elements' by next to nothing, and Bi's in Bi₂Se₃ by over half.", "The gradients are those of the magnetic state, whose order, uneven filling of the orbitals or slight distortion can give a site a gradient or an asymmetry that the structure's symmetry forbids."], "caution": "The crystal's structure or ground state is in some doubt; see the notes after the results.", "values": {"sites": {"Ir": {"isomer_shift_mm_per_s": 1.17, "quadrupole_splitting_mm_per_s": 1.1, "Vzz_1e21_V_per_m2": 6.92, "asymmetry": 0.46, "Vzz_axis": "at right angles to c", "contact_hyperfine_field_T": null}}}, "structure": {"cell": {"a": 4.246, "c": 6.024}, "sites": [["Li", "2g", 0, 0.5, 0.2522], ["Ti", "1a", 0, 0, 0], ["Ti", "1c", 0.5, 0.5, 0.5], ["Ir", "2g", 0, 0.5, 0.7405], ["Ga", "1b", 0.5, 0.5, 0], ["Si", "1d", 0, 0, 0.5]], "relaxed_in": "r²SCAN", "starting_structure": "a calculated one from the Open Quantum Materials Database"}, "ground_state": {"method": "r²SCAN", "program": "dft", "energy_above_hull_meV_per_atom": 0, "magnetic_order": "ferromagnetic", "kind_of_order_is_decided_in_this_method": false}, "notes_on_the_results": {"notes": ["The parameters are for atoms at rest. Velocities are for the γ ray of 73 keV. The splitting has the sign of eQVzz, for the ground level's tabulated quadrupole moment Q of +751 mb (Stone, IAEA, INDC(NDS)-0833, 2021).", "At Ir the calculation gives a contact hyperfine field of −2.5 T, counted as positive along the crystal's net spin moment.", "By Löwdin's projections in the DFT code, Ir's d orbitals hold 8.07 electrons, and dxy + dx²−y² − (dxz + dyz)/2 − dz² is −0.01, with z along the axis of Vzz. These counts move charge from anions to cations, so they compare only between sites with like neighbours, and to about 0.03 electron. A positive imbalance makes Vzz more positive, but uneven p orbitals, which aren't counted, often outweigh it.", "The isomer shift is against Ir metal, from the density at the nucleus by a straight line that is fitted to the measured shifts of 7 sites. So few sites make the known error itself unsure, and five of them are complex ions, which we calculated in salts of our own choice.", "The remaining notes are on the crystal's structure and ground state.", "The magnetic order is undecided, since the lowest states are too close to rank with confidence. DFT often gives a metal weak moments that the real one lacks, so this one's may not be real.", "We don't give the band gap with spin–orbit coupling, which is in doubt."]}, "run_times": {"this_property": ["r²SCAN single point with electric field gradients (8 atoms, 3,528 k-points, spin-polarised): 5.3 min on 4 vCPUs (Intel Xeon).", "r²SCAN single point with electric field gradients on a coarser k-mesh as a check (8 atoms, 1,694 k-points, spin-polarised): 5.3 min on 4 vCPUs (Intel Xeon).", "r²SCAN single point (8 atoms, 768 k-points, spin-polarised): 2.1 min on 4 vCPUs (Intel Xeon).", "Together these used 51 vCPU-minutes."]}}